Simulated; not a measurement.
{"formula": "C10H4N2S2", "space_group": "P-1", "property": "orbital make-up of the electronic states", "method": {"name": "r²SCAN+rVV10, with Löwdin's projections of the states", "program": "our DFT code", "known_error": "In our tests on 61 crystals, our DFT code and VASP agreed within 0.05 eV on a centre and 1 point on a share nine times in ten, but another choice of orbitals often changes a share by 10 to 60% of itself, and typically moves a centre by 0.1 eV, or by 0.3 for an early metal's d and 0.7 for a metal's p."}, "notes": ["Our DFT code projects the states on free atoms' orbitals, made orthogonal by Löwdin's method, and our own script averages over energy, so counts and shares are approximate.", "A shell's centre is the mean energy of the middle 80% of its filled states, over all its element's atoms, and its marks are the means around their 10% and 90% points. Its count includes its share of the bonds, so a formally empty shell has one too.", "Energies are from the valence-band top, and states are counted down to −12 eV. A shell may have gaps between its marks, so its centre is a mean and needn't be a level. Weight in a distant band can pull a mark far out, and the centre too.", "The shares of the highest filled and the lowest empty state are means over any states that are degenerate with them. Those within 0.3 eV can differ, since a flatter band nearby can outweigh that state.", "The rest of the states lies in shells that aren't named, such as most elements' outer s, or in no orbital, as between the atoms."], "caution": "Some of these results are doubtful; see the notes after them.", "values": {"filled_shells": {"C 2p": {"electrons_per_atom": 2.7, "centre_eV": -5.4, "lower_mark_eV": -10.0, "upper_mark_eV": -1.6}, "H 1s": {"electrons_per_atom": 0.7, "centre_eV": -6.79, "lower_mark_eV": -10.1, "upper_mark_eV": -4.4}, "N 2p": {"electrons_per_atom": 3.5, "centre_eV": -3.87, "lower_mark_eV": -5.3, "upper_mark_eV": -2.2}, "S 3p": {"electrons_per_atom": 3.7, "centre_eV": -4.11, "lower_mark_eV": -7.9, "upper_mark_eV": -1.6}}, "shares_within_0.3_eV_of_the_valence_band_top_percent": {"C 2p": 78, "N 2p": 15, "S 3p": 5, "the rest": 1}, "shares_within_0.3_eV_of_the_conduction_band_bottom_percent": {"C 2p": 62, "S 3p": 19, "N 2p": 15, "the rest": 3}, "shares_of_the_highest_filled_state_percent": {"C 2p": 80, "N 2p": 14, "S 3p": 5, "the rest": 1}, "shares_of_the_lowest_empty_state_percent": {"C 2p": 65, "S 3p": 18, "N 2p": 13, "the rest": 4}}, "structure": {"cell": {"a": 3.738, "b": 7.371, "c": 8.069, "alpha": 87.48, "beta": 84.72, "gamma": 82.84}, "sites": [["C", "2i", 0.0163, 0.4379, 0.4329], ["C", "2i", 0.0196, 0.6825, 0.8259], ["C", "2i", 0.0931, 0.5294, 0.7263], ["C", "2i", 0.1467, 0.1668, 0.2577], ["C", "2i", 0.2598, 0.9917, 0.1977], ["H", "2i", 0.0872, 0.6875, 0.9529], ["H", "2i", 0.2264, 0.3985, 0.7681], ["N", "2i", 0.3566, 0.8453, 0.1517], ["S", "2i", 0.2099, 0.2149, 0.4598]], "relaxed_in": "r²SCAN+rVV10", "starting_structure": "a measured one from the Crystallography Open Database"}, "ground_state": {"method": "r²SCAN+rVV10", "program": "our DFT code", "energy_above_hull_meV_per_atom": 333, "magnetic_order": "none"}, "notes_on_the_results": {"notes": ["What a shell has below the lowest energy that is counted, as in the 2s bands of N, O and F, is left out, so its count can be short. That limit may run through a band here, so the marks and centres of C 2p and H 1s may depend on it.", "The remaining notes are on the crystal's structure and ground state.", "In our tests on crystals of molecules, so narrow a gap in r²SCAN+rVV10 was typically 25 to 40% narrower than HSE06's, which may itself be too narrow."]}, "run_times": {"this_property": ["Our DFT code, r²SCAN+rVV10 single point with density of states (18 atoms, 84 k-points, 840-point k-mesh for the density of states): 24 s on 16 vCPUs (AMD EPYC)."]}}